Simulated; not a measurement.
{"material": "Pt on BAs(001)", "family": "semiconductors under one contact", "design": {"semiconductor": "BAs", "face": "(001)", "contact": "Pt"}, "name": "Pt on BAs(001)", "semiconductor": "BAs", "semiconductor_face": "(001)", "contact": "Pt", "contact_structure": "fcc", "contact_space_group": "Fm-3m", "spin": "none, so any magnetic order is left out", "terminating_element": null, "segregated_element": null, "method": "Periodic cells of alternating semiconductor and contact, each with two interfaces and its own orientation of the contact, which takes the strain. The learned potential PET-MAD chose each cell's endings and arrangement. Our DFT code then relaxed all but the semiconductor's middle in r²SCAN (PAW, 480 eV). A barrier joins r²SCAN's Fermi level to the bulk's HSE06 band edges through the electrostatic potential in that middle, with spin–orbit coupling in the valence edge. It and the interface energy are means of the cell's two interfaces. The interface energy is against the bulk semiconductor and the strained contact, whose strain energy is the learned potential's, at the chemical potentials given, which are in the middle of any range that is left free, and against the pure element for any added atoms. That with no reservoir has each cell at the potentials that favour it least, of those that the two crystals allow. A relaxation has settled once its forces are under 0.12 eV/Å and the next step promises under 0.03 eV, or once they are under 0.35 eV/Å and two steps have gained under 0.03 eV.", "check_against_measurements": {"summary": "The calculated electron barriers were compared with 84 published values, for cleanly laid metals and a few silicides on 16 semiconductors, and their difference between two semiconductors under one contact was 0.42 eV off (root mean square), or 0.38 eV without two partly finished cases. Diamond, SiC, GaN and ZnO were then set aside, as their barriers had been 0.6 to 1.2 eV off in separate checks of changing the contact, and on the other eleven it was 0.30 eV off, against 0.58 eV for predicting none, with barriers that were 0.16 eV too low on average, and nearly 0.4 eV on ZnS, ZnTe and CdTe. The difference between two contacts on one III–V crystal was worse than predicting none, and so was that between two nitrides or other such compounds on Si or Ge. On Ge, counting a later comparison, six of the seven contacts that were calculated under 0.35 eV measure 0.49 to 0.60. The ordered alloys, InAs, GaSb, AlSb, AlP, BP, BAs, BeTe, CdSe, the polar faces of CdS, compound contacts on any of these but Si and Ge, hole barriers, interface energies and the effect of changing the face are unchecked.", "properties": {"electron barrier": {"bar": "missed, with an error in a change of 0.42 eV, against a bar of 0.40 and 1.50 for predicting no change, once two partly finished cases are counted", "least_change_taken_as_resolved": "0.45 eV"}}, "failed": {"a barrier's change between two contacts on one III–V crystal": "an error in a change of 0.22 eV, against a bar of 0.40 and 0.17 for predicting no change", "a barrier's change between two nitrides or other such compounds on Si or Ge": "an error in a change of 0.36 eV, against a bar of 0.40 and 0.26 for predicting no change"}}, "notes": ["arsenic's chemical potential is against its layers as r²SCAN relaxed them, which lie much further apart than in grey arsenic", "every interface is clean and at 0 K; the search lets the outer 3 to 4 Å of each crystal mix, which for a reactive metal can take up most or all of the contact, as that may be only 11 Å thick", "the search is short and can miss the lowest arrangement, and the barriers have no image lowering or band bending", "the k-mesh is shifted to leave out the zone's centre, so states at a band's very edge aren't sampled; a negative barrier means that the Fermi level lies in the band, and its size is rough", "VASP supplied the band edges' small steps from the k-mesh to the true extrema, and the spin–orbit shift"], "caution": "Some of these results are doubtful; see the notes after them.", "electron_barrier_eV": 1.41, "hole_barrier_eV": 0.36, "hse06_band_gap_eV": 1.76, "interface_energy_J_per_m2": -0.42, "interface_energy_with_no_reservoir_J_per_m2": -0.39, "values_are": "means over the cells", "cells_without_a_result": 0, "barrier_standard_error_eV": 0.1, "barrier_standard_error_is": "from the 0.14 eV by which such a contact's cells usually scatter", "chemical_potentials_against_the_elements_eV": {"B": -0.1, "As": -0.1, "Pt": 0.0}, "cells": [{"contact_face": "(110)", "contact_strains_percent": [5.2, -0.8], "area_angstrom2": 68.7, "formula": "As56B56Pt61", "electron_barrier_eV": 1.35, "hole_barrier_eV": 0.41, "interface_energy_J_per_m2": -0.42, "k_mesh": [4, 4, 1], "largest_force_eV_per_angstrom": 0.055, "relaxation_settled": true, "thickest_mixed_layer_angstrom": 3.6, "contact_atoms": 61, "contact_atoms_over_3.6_angstrom_from_the_semiconductors": 16, "structure_from_the_learned_potential": {"lattice_angstrom": [[6.769, 0.0, 0.0], [0.0, 10.154, 0.0], [0.964, -4.637, 36.859]], "species": ["Pt", "Pt", "Pt", "Pt", "Pt", "Pt", "B", "Pt", "Pt", "B", "Pt", "Pt", "B", "Pt", "Pt", "As", "Pt", "B", "Pt", "Pt", "Pt", "Pt", "Pt", "Pt", "As", "As", "As", "As", "As", "As", "B", "B", "B", "B", "B", "B", "As", "As", "As", "As", "As", "As", "B", "B", "B", "B", "B", "B", "As", "As", "As", "As", "As", "As", "B", "B", "B", "B", "B", "B", "As", "As", "As", "As", "As", "As", "B", "B", "B", "B", "B", "B", "As", "As", "As", "As", "As", "As", "B", "B", "B", "B", "B", "B", "As", "As", "As", "As", "As", "As", "B", "B", "B", "B", "B", "B", "As", "As", "As", "As", "As", "As", "B", "B", "B", "B", "B", "B", "As", "As", "As", "As", "As", "As", "B", "B", "B", "B", "B", "B", "As", "As", "As", "As", "As", "As", "Pt", "Pt", "Pt", "Pt", "Pt", "Pt", "Pt", "As", "B", "Pt", "B", "Pt", "Pt", "Pt", "Pt", "B", "B", "Pt", "Pt", "Pt", "Pt", "Pt", "Pt", "Pt", "Pt", "Pt", "Pt", "Pt", "Pt", "Pt", "Pt", "Pt", "Pt", "Pt", "Pt", "Pt", "Pt", "Pt", "Pt", "Pt", "Pt", "Pt", "Pt", "Pt", "Pt", "Pt", "Pt"], "cartesian_positions_angstrom": [[4.546, 3.715, -14.535], [4.456, 8.839, -14.578], [0.158, 7.095, -14.44], [2.289, 0.397, -14.536], [0.056, 2.218, -14.421], [2.523, 5.557, -14.355], [4.013, 6.924, -13.734], [6.655, 9.784, -13.33], [2.418, 2.672, -13.04], [5.808, 3.509, -12.878], [2.284, 8.112, -12.817], [0.607, 4.886, -12.7], [0.18, 7.812, -12.535], [4.688, 5.39, -12.402], [4.989, 1.652, -12.428], [1.883, 0.405, -12.033], [4.965, 8.086, -11.939], [1.635, 3.627, -11.396], [0.371, 6.807, -10.69], [3.542, 3.476, -10.677], [6.484, 3.344, -10.639], [6.501, 0.114, -10.649], [3.794, 0.022, -10.59], [3.101, 6.692, -10.593], [0.029, 8.501, -9.024], [0.01, 5.096, -8.982], [3.37, 8.441, -8.996], [3.396, 1.747, -8.979], [6.721, 1.716, -8.915], [3.396, 5.07, -8.913], [5.087, 8.426, -7.822], [1.688, 1.699, -7.797], [1.69, 8.495, -7.795], [1.688, 5.044, -7.762], [5.099, 5.097, -7.761], [5.048, 1.71, -7.733], [1.688, 6.776, -6.602], [5.065, 10.136, -6.599], [1.697, 0.01, -6.591], [5.092, 6.778, -6.578], [1.692, 3.375, -6.566], [5.078, 3.399, -6.56], [3.384, -0.005, -5.386], [3.384, 3.388, -5.371], [3.384, 6.774, -5.393], [-0.006, -0.0, -5.395], [0.0, 3.382, -5.37], [0.008, 6.775, -5.382], [3.389, 1.69, -4.187], [3.382, 5.084, -4.187], [3.382, 8.461, -4.188], [-0.003, 1.688, -4.187], [0.005, 5.08, -4.186], [0.003, 8.465, -4.189], [5.077, 8.461, -2.992], [5.077, 1.692, -2.992], [5.077, 5.077, -2.992], [1.692, 8.461, -2.992], [1.692, 1.692, -2.992], [1.692, 5.077, -2.992], [5.077, 0.0, -1.795], [5.077, 3.384, -1.795], [5.077, 6.769, -1.795], [1.692, 0.0, -1.795], [1.692, 3.384, -1.795], [1.692, 6.769, -1.795], [0.0, 6.769, -0.598], [0.0, 0.0, -0.598], [0.0, 3.384, -0.598], [3.384, 6.769, -0.598], [3.384, 0.0, -0.598], [3.384, 3.384, -0.598], [0.0, 8.461, 0.598], [0.0, 1.692, 0.598], [0.0, 5.077, 0.598], [3.384, 8.461, 0.598], [3.384, 1.692, 0.598], [3.384, 5.077, 0.598], [1.692, 5.077, 1.795], [1.692, 8.461, 1.795], [1.692, 1.692, 1.795], [5.077, 5.077, 1.795], [5.077, 8.461, 1.795], [5.077, 1.692, 1.795], [1.692, 6.769, 2.992], [1.692, 0.0, 2.992], [1.692, 3.384, 2.992], [5.077, 6.769, 2.992], [5.077, 0.0, 2.992], [5.077, 3.384, 2.992], [3.384, 3.384, 4.178], [3.383, 6.758, 4.185], [3.384, 0.007, 4.186], [-0.0, 3.384, 4.187], [-0.0, 6.758, 4.195], [-0.001, 0.007, 4.196], [3.385, 5.057, 5.384], [3.384, 8.458, 5.358], [3.383, 1.711, 5.382], [0.0, 5.057, 5.399], [0.0, 8.458, 5.378], [-0.0, 1.711, 5.398], [1.706, 8.454, 6.557], [5.061, 8.457, 6.555], [1.702, 1.716, 6.59], [5.067, 5.052, 6.591], [5.065, 1.722, 6.589], [1.702, 5.047, 6.592], [5.057, 0.01, 7.726], [1.716, 0.005, 7.735], [1.718, 6.753, 7.743], [5.063, 6.755, 7.745], [1.705, 3.38, 7.862], [5.045, 3.392, 7.864], [6.764, 0.011, 8.853], [0.006, 6.756, 8.877], [3.393, 0.026, 8.95], [3.392, 6.739, 8.964], [6.758, 3.378, 9.05], [3.367, 3.39, 9.152], [0.013, 8.472, 9.989], [3.404, 8.461, 10.061], [6.745, 1.608, 10.127], [6.776, 5.142, 10.14], [3.329, 1.606, 10.308], [3.396, 5.157, 10.352], [5.137, 8.46, 11.665], [1.679, 8.444, 11.677], [5.144, 1.101, 11.865], [1.511, 5.693, 11.885], [1.464, 1.081, 11.923], [5.357, 5.61, 12.026], [3.335, 4.097, 13.042], [5.512, 3.127, 13.14], [0.687, 9.818, 13.253], [3.46, 7.073, 13.433], [6.417, 6.24, 13.706], [1.058, 3.044, 13.799], [3.243, 0.949, 13.906], [5.47, 9.594, 14.051], [0.908, 7.885, 14.118], [2.878, 5.536, 14.65], [2.086, 1.991, 15.347], [0.846, 5.359, 15.221], [0.93, 0.268, 15.367], [5.439, 2.086, 15.34], [5.406, 7.041, 15.38], [3.235, 8.798, 15.488], [3.242, 3.734, 15.67], [3.195, 6.28, 16.704], [3.221, 1.071, 16.899], [0.926, 7.897, 16.888], [5.484, 4.542, 16.831], [0.857, 2.828, 16.857], [5.496, 9.613, 16.857], [0.979, 5.319, 18.13], [0.942, 0.209, 18.284], [5.471, 6.98, 18.199], [3.209, 3.598, 18.288], [5.45, 1.906, 18.23], [3.206, 8.671, 18.245], [5.474, 4.363, 19.591], [5.487, 9.444, 19.606], [3.239, 6.077, 19.549], [0.96, 2.632, 19.609], [3.25, 0.969, 19.686], [0.944, 7.758, 19.634], [3.198, 3.468, 20.95], [3.243, 8.494, 20.99], [0.95, 5.149, 20.854], [5.628, 1.695, 21.08], [1.088, 0.045, 21.106], [5.508, 6.8, 21.029]]}, "structure_relaxed_in_r2scan": {"lattice_angstrom": [[6.769, 0.0, 0.0], [0.0, 10.154, 0.0], [1.028, -4.612, 36.865]], "species": ["Pt", "Pt", "Pt", "Pt", "Pt", "Pt", "B", "Pt", "Pt", "B", "Pt", "Pt", "B", "Pt", "Pt", "As", "Pt", "B", "Pt", "Pt", "Pt", "Pt", "Pt", "Pt", "As", "As", "As", "As", "As", "As", "B", "B", "B", "B", "B", "B", "As", "As", "As", "As", "As", "As", "B", "B", "B", "B", "B", "B", "As", "As", "As", "As", "As", "As", "B", "B", "B", "B", "B", "B", "As", "As", "As", "As", "As", "As", "B", "B", "B", "B", "B", "B", "As", "As", "As", "As", "As", "As", "B", "B", "B", "B", "B", "B", "As", "As", "As", "As", "As", "As", "B", "B", "B", "B", "B", "B", "As", "As", "As", "As", "As", "As", "B", "B", "B", "B", "B", "B", "As", "As", "As", "As", "As", "As", "B", "B", "B", "B", "B", "B", "As", "As", "As", "As", "As", "As", "Pt", "Pt", "Pt", "Pt", "Pt", "Pt", "Pt", "As", "B", "Pt", "B", "Pt", "Pt", "Pt", "Pt", "B", "B", "Pt", "Pt", "Pt", "Pt", "Pt", "Pt", "Pt", "Pt", "Pt", "Pt", "Pt", "Pt", "Pt", "Pt", "Pt", "Pt", "Pt", "Pt", "Pt", "Pt", "Pt", "Pt", "Pt", "Pt", "Pt", "Pt", "Pt", "Pt", "Pt", "Pt"], "cartesian_positions_angstrom": [[4.57, 3.706, -14.566], [4.506, 8.873, -14.587], [0.174, 7.086, -14.469], [2.294, 0.388, -14.584], [0.079, 2.224, -14.413], [2.532, 5.515, -14.321], [4.019, 6.95, -13.795], [6.71, 9.774, -13.295], [2.441, 2.664, -13.074], [5.854, 3.492, -12.946], [2.31, 8.104, -12.935], [0.548, 4.951, -12.694], [0.199, 7.788, -12.556], [4.616, 5.366, -12.448], [5.006, 1.657, -12.448], [1.952, 0.432, -12.091], [4.944, 8.084, -11.984], [1.639, 3.674, -11.491], [0.179, 6.782, -10.678], [3.52, 3.451, -10.68], [6.528, 3.318, -10.65], [6.53, 0.116, -10.637], [3.81, 0.058, -10.602], [3.014, 6.748, -10.642], [0.006, 8.5, -9.023], [0.034, 5.066, -8.98], [3.355, 8.456, -9.015], [3.406, 1.742, -8.962], [6.732, 1.703, -8.902], [3.388, 5.097, -8.956], [5.07, 8.434, -7.828], [1.696, 1.706, -7.786], [1.68, 8.489, -7.807], [1.703, 5.038, -7.769], [5.099, 5.084, -7.793], [5.058, 1.712, -7.724], [1.687, 6.772, -6.612], [5.056, 10.135, -6.596], [1.693, 0.005, -6.591], [5.089, 6.771, -6.595], [1.701, 3.379, -6.561], [5.076, 3.403, -6.562], [3.379, -0.006, -5.384], [3.388, 3.387, -5.367], [3.383, 6.77, -5.403], [-0.01, -0.002, -5.398], [0.002, 3.388, -5.373], [0.006, 6.772, -5.392], [3.388, 1.688, -4.187], [3.382, 5.083, -4.19], [3.382, 8.457, -4.193], [-0.005, 1.689, -4.192], [0.004, 5.082, -4.188], [0.002, 8.462, -4.194], [5.077, 8.461, -2.992], [5.077, 1.692, -2.992], [5.077, 5.077, -2.992], [1.692, 8.461, -2.992], [1.692, 1.692, -2.992], [1.692, 5.077, -2.992], [5.077, 0.0, -1.795], [5.077, 3.384, -1.795], [5.077, 6.769, -1.795], [1.692, 0.0, -1.795], [1.692, 3.384, -1.795], [1.692, 6.769, -1.795], [0.0, 6.769, -0.598], [0.0, 0.0, -0.598], [0.0, 3.384, -0.598], [3.384, 6.769, -0.598], [3.384, 0.0, -0.598], [3.384, 3.384, -0.598], [0.0, 8.461, 0.598], [0.0, 1.692, 0.598], [0.0, 5.077, 0.598], [3.384, 8.461, 0.598], [3.384, 1.692, 0.598], [3.384, 5.077, 0.598], [1.692, 5.077, 1.795], [1.692, 8.461, 1.795], [1.692, 1.692, 1.795], [5.077, 5.077, 1.795], [5.077, 8.461, 1.795], [5.077, 1.692, 1.795], [1.692, 6.769, 2.992], [1.692, 0.0, 2.992], [1.692, 3.384, 2.992], [5.077, 6.769, 2.992], [5.077, 0.0, 2.992], [5.077, 3.384, 2.992], [3.384, 3.384, 4.179], [3.383, 6.757, 4.184], [3.384, 0.005, 4.185], [-0.0, 3.382, 4.189], [-0.0, 6.758, 4.196], [-0.002, 0.004, 4.198], [3.383, 5.057, 5.386], [3.382, 8.454, 5.358], [3.382, 1.708, 5.38], [-0.001, 5.056, 5.403], [-0.004, 8.454, 5.384], [-0.003, 1.708, 5.402], [1.706, 8.452, 6.557], [5.055, 8.453, 6.559], [1.702, 1.709, 6.59], [5.065, 5.049, 6.594], [5.059, 1.714, 6.59], [1.702, 5.048, 6.598], [5.044, 0.003, 7.732], [1.711, -0.001, 7.737], [1.718, 6.753, 7.752], [5.05, 6.749, 7.756], [1.714, 3.374, 7.855], [5.038, 3.382, 7.856], [6.756, 0.004, 8.856], [0.004, 6.751, 8.882], [3.384, 0.023, 8.967], [3.382, 6.74, 8.998], [6.76, 3.363, 9.042], [3.373, 3.378, 9.156], [0.009, 8.464, 10.0], [3.386, 8.465, 10.104], [6.744, 1.602, 10.126], [6.758, 5.121, 10.124], [3.324, 1.611, 10.318], [3.344, 5.128, 10.364], [5.146, 8.481, 11.703], [1.634, 8.392, 11.719], [5.171, 1.075, 11.878], [1.354, 5.607, 12.008], [1.432, 1.041, 11.952], [5.356, 5.656, 11.995], [3.401, 4.193, 13.032], [5.457, 3.021, 13.251], [0.61, 9.89, 13.331], [3.422, 7.027, 13.384], [6.522, 6.244, 13.631], [1.06, 3.089, 13.753], [3.228, 0.976, 13.918], [5.435, 9.615, 14.089], [0.885, 7.963, 14.175], [2.93, 5.619, 14.765], [2.054, 2.037, 15.32], [0.866, 5.371, 15.205], [0.927, 0.298, 15.417], [5.439, 2.05, 15.446], [5.393, 7.011, 15.326], [3.211, 8.785, 15.485], [3.261, 3.74, 15.631], [3.198, 6.283, 16.739], [3.205, 1.102, 16.928], [0.928, 7.892, 16.894], [5.508, 4.557, 16.82], [0.888, 2.856, 16.874], [5.466, 9.59, 16.876], [0.977, 5.336, 18.15], [0.963, 0.214, 18.286], [5.477, 7.008, 18.182], [3.24, 3.644, 18.268], [5.473, 1.922, 18.266], [3.218, 8.701, 18.252], [5.522, 4.398, 19.582], [5.536, 9.465, 19.608], [3.262, 6.109, 19.535], [1.021, 2.671, 19.611], [3.31, 1.002, 19.711], [0.978, 7.783, 19.639], [3.271, 3.494, 20.941], [3.315, 8.51, 20.978], [1.014, 5.191, 20.876], [5.684, 1.737, 21.082], [1.164, 0.065, 21.083], [5.553, 6.829, 20.988]]}}, {"contact_face": "(100)", "contact_strains_percent": [-4.0, -4.0], "area_angstrom2": 57.3, "formula": "As48B43Pt55", "electron_barrier_eV": 1.46, "hole_barrier_eV": 0.3, "interface_energy_J_per_m2": -0.42, "rough_electron_barriers_at_the_semiconductors_upper_and_lower_faces_from_the_field_in_its_middle_eV": [1.4, 1.52], "k_mesh": [4, 4, 1], "largest_force_eV_per_angstrom": 0.112, "relaxation_settled": true, "thickest_mixed_layer_angstrom": 2.3, "contact_atoms": 55, "contact_atoms_over_3.6_angstrom_from_the_semiconductors": 25, "structure_from_the_learned_potential": {"lattice_angstrom": [[3.384, 6.769, 0.0], [-6.769, 3.384, 0.0], [0.131, -2.732, 37.687]], "species": ["Pt", "Pt", "Pt", "Pt", "Pt", "Pt", "Pt", "B", "B", "B", "Pt", "Pt", "Pt", "Pt", "As", "Pt", "Pt", "Pt", "Pt", "Pt", "Pt", "As", "As", "As", "As", "As", "B", "B", "B", "B", "B", "As", "As", "As", "As", "As", "B", "B", "B", "B", "B", "As", "As", "As", "As", "As", "B", "B", "B", "B", "B", "As", "As", "As", "As", "As", "B", "B", "B", "B", "B", "As", "As", "As", "As", "As", "B", "B", "B", "B", "B", "As", "As", "As", "As", "As", "B", "B", "B", "B", "B", "As", "As", "As", "As", "As", "B", "B", "B", "B", "B", "As", "As", "As", "As", "As", "B", "B", "B", "B", "B", "As", "As", "As", "As", "As", "Pt", "Pt", "Pt", "Pt", "Pt", "Pt", "Pt", "As", "As", "Pt", "Pt", "Pt", "Pt", "Pt", "Pt", "Pt", "Pt", "Pt", "Pt", "Pt", "Pt", "Pt", "Pt", "Pt", "Pt", "Pt", "Pt", "Pt", "Pt", "Pt", "Pt", "Pt", "Pt", "Pt", "Pt", "Pt", "Pt", "Pt", "Pt", "Pt"], "cartesian_positions_angstrom": [[2.139, 6.587, -14.59], [-2.196, 2.356, -14.757], [-3.025, 4.896, -14.484], [0.438, 3.108, -14.496], [-3.584, 7.486, -14.437], [-0.534, 5.992, -14.353], [-5.357, 3.536, -14.54], [-3.488, 3.812, -12.766], [0.772, 6.885, -12.948], [-0.478, 3.547, -12.695], [-0.589, 8.51, -12.861], [1.318, 4.87, -12.506], [-5.059, 5.176, -12.428], [-1.004, 1.518, -12.442], [-2.878, 8.198, -12.23], [-1.79, 4.926, -12.052], [0.48, 6.806, -10.736], [-3.768, 3.449, -10.638], [-3.892, 6.749, -10.584], [0.1, 3.343, -10.584], [-6.575, 3.354, -10.622], [0.011, 8.452, -9.034], [0.05, 5.145, -9.022], [-3.419, 5.071, -8.939], [-3.379, 8.442, -8.939], [-0.002, 1.668, -8.914], [-1.671, 5.099, -7.827], [-1.668, 8.417, -7.797], [-1.712, 1.7, -7.782], [1.697, 5.101, -7.761], [-5.084, 5.073, -7.727], [-1.684, 3.399, -6.61], [-5.072, 3.36, -6.584], [-1.687, 6.76, -6.583], [1.686, 6.782, -6.57], [1.688, 3.398, -6.569], [-0.001, 6.765, -5.375], [-3.377, 3.387, -5.392], [-3.383, 6.769, -5.381], [-6.765, 3.377, -5.38], [-0.006, 3.391, -5.383], [-3.381, 1.697, -4.19], [-3.385, 5.074, -4.189], [-3.384, 8.458, -4.181], [0.001, 1.691, -4.191], [-0.003, 5.076, -4.18], [1.692, 5.077, -2.992], [-1.692, 1.692, -2.992], [-1.692, 5.077, -2.992], [-1.692, 8.461, -2.992], [-5.077, 5.077, -2.992], [1.692, 6.769, -1.795], [-1.692, 3.384, -1.795], [-1.692, 6.769, -1.795], [-5.077, 3.384, -1.795], [1.692, 3.384, -1.795], [-3.384, 6.769, -0.598], [-6.769, 3.384, -0.598], [0.0, 3.384, -0.598], [0.0, 6.769, -0.598], [-3.384, 3.384, -0.598], [-3.384, 8.461, 0.598], [0.0, 1.692, 0.598], [0.0, 5.077, 0.598], [-3.384, 1.692, 0.598], [-3.384, 5.077, 0.598], [-1.692, 5.077, 1.795], [-1.692, 8.461, 1.795], [-5.077, 5.077, 1.795], [1.692, 5.077, 1.795], [-1.692, 1.692, 1.795], [-1.692, 6.769, 2.992], [-5.077, 3.384, 2.992], [-5.077, 6.769, 2.992], [1.692, 6.769, 2.992], [-1.692, 3.384, 2.992], [-0.002, 3.386, 4.188], [-0.001, 6.77, 4.191], [-3.384, 3.381, 4.184], [-3.384, 6.769, 4.188], [-3.388, 10.146, 4.189], [-0.003, 5.074, 5.384], [-3.385, 1.694, 5.385], [-3.389, 5.073, 5.377], [-3.378, 8.458, 5.388], [-0.001, 1.691, 5.382], [-1.694, 1.696, 6.583], [1.692, 5.071, 6.576], [-1.685, 8.46, 6.586], [-1.705, 5.077, 6.578], [-5.075, 5.066, 6.583], [1.711, 6.764, 7.765], [-1.712, 3.394, 7.79], [-1.699, 6.765, 7.77], [1.678, 3.379, 7.776], [-5.06, 3.376, 7.796], [0.01, 6.762, 8.929], [-0.033, 3.387, 8.971], [-3.401, 6.765, 8.964], [-3.381, 3.38, 9.039], [-3.359, 10.143, 8.972], [0.011, 5.098, 10.14], [-3.395, 5.116, 10.203], [-0.019, 1.684, 10.13], [0.011, 8.4, 10.163], [-3.402, 8.451, 10.171], [-5.138, 5.539, 11.787], [-1.681, 8.132, 11.838], [-1.653, 5.434, 11.833], [1.675, 5.121, 11.856], [-1.677, 1.188, 11.792], [-3.428, 6.751, 13.404], [0.641, 3.625, 13.956], [-1.544, 3.294, 13.007], [-5.258, 3.435, 13.072], [0.077, 6.838, 13.564], [-0.265, 1.194, 14.178], [-1.566, 5.146, 14.767], [-2.704, 2.343, 14.899], [-4.252, 4.671, 14.843], [2.233, 5.586, 14.539], [-1.921, 8.298, 14.872], [0.573, 4.726, 16.499], [1.225, 2.209, 16.943], [-2.932, 6.247, 16.807], [-1.851, 3.73, 17.019], [-1.155, 1.116, 16.762], [3.156, 5.429, 16.965], [-4.506, 3.054, 16.987], [-0.362, 7.187, 16.782], [-0.255, 2.956, 19.074], [0.546, 0.42, 19.057], [-3.646, 4.619, 19.048], [-2.762, 2.069, 18.946], [1.402, 6.286, 18.867], [2.268, 3.762, 18.937], [-1.956, 8.029, 18.979], [-1.104, 5.477, 18.906], [-1.106, 1.312, 21.108], [3.157, 5.468, 21.068], [-4.456, 2.945, 21.128], [-0.266, 7.174, 20.938], [0.545, 4.649, 21.021], [1.444, 2.106, 21.147], [-2.777, 6.305, 21.023], [-1.949, 3.84, 21.158]]}, "structure_relaxed_in_r2scan": {"lattice_angstrom": [[3.384, 6.769, 0.0], [-6.769, 3.384, 0.0], [0.063, -2.612, 37.643]], "species": ["Pt", "Pt", "Pt", "Pt", "Pt", "Pt", "Pt", "B", "B", "B", "Pt", "Pt", "Pt", "Pt", "As", "Pt", "Pt", "Pt", "Pt", "Pt", "Pt", "As", "As", "As", "As", "As", "B", "B", "B", "B", "B", "As", "As", "As", "As", "As", "B", "B", "B", "B", "B", "As", "As", "As", "As", "As", "B", "B", "B", "B", "B", "As", "As", "As", "As", "As", "B", "B", "B", "B", "B", "As", "As", "As", "As", "As", "B", "B", "B", "B", "B", "As", "As", "As", "As", "As", "B", "B", "B", "B", "B", "As", "As", "As", "As", "As", "B", "B", "B", "B", "B", "As", "As", "As", "As", "As", "B", "B", "B", "B", "B", "As", "As", "As", "As", "As", "Pt", "Pt", "Pt", "Pt", "Pt", "Pt", "Pt", "As", "As", "Pt", "Pt", "Pt", "Pt", "Pt", "Pt", "Pt", "Pt", "Pt", "Pt", "Pt", "Pt", "Pt", "Pt", "Pt", "Pt", "Pt", "Pt", "Pt", "Pt", "Pt", "Pt", "Pt", "Pt", "Pt", "Pt", "Pt", "Pt", "Pt", "Pt", "Pt"], "cartesian_positions_angstrom": [[2.114, 6.52, -14.563], [-2.146, 2.283, -14.74], [-2.992, 4.793, -14.47], [0.406, 3.101, -14.495], [-3.739, 7.322, -14.489], [-0.541, 6.058, -14.293], [-5.412, 3.47, -14.313], [-3.483, 3.804, -12.735], [0.878, 6.884, -12.856], [-0.449, 3.547, -12.674], [-0.447, 8.482, -12.771], [1.286, 4.877, -12.467], [-4.843, 5.359, -12.422], [-0.808, 1.479, -12.489], [-2.831, 8.493, -12.613], [-1.767, 4.936, -12.07], [0.218, 6.762, -10.728], [-3.738, 3.468, -10.639], [-3.601, 6.96, -10.638], [0.115, 3.33, -10.601], [-6.646, 3.2, -10.619], [-0.02, 8.452, -9.027], [0.031, 5.104, -8.985], [-3.411, 5.159, -8.995], [-3.372, 8.452, -8.821], [0.001, 1.61, -8.967], [-1.686, 5.098, -7.827], [-1.651, 8.442, -7.744], [-1.713, 1.682, -7.816], [1.671, 5.081, -7.733], [-5.081, 5.083, -7.774], [-1.693, 3.388, -6.622], [-5.052, 3.39, -6.575], [-1.688, 6.753, -6.567], [1.677, 6.783, -6.569], [1.672, 3.378, -6.563], [-0.003, 6.763, -5.368], [-3.368, 3.384, -5.386], [-3.39, 6.763, -5.381], [-6.764, 3.388, -5.389], [-0.017, 3.386, -5.384], [-3.383, 1.692, -4.186], [-3.381, 5.074, -4.186], [-3.385, 8.461, -4.192], [-0.004, 1.693, -4.189], [-0.002, 5.073, -4.183], [1.692, 5.077, -2.992], [-1.692, 1.692, -2.992], [-1.692, 5.077, -2.992], [-1.692, 8.461, -2.992], [-5.077, 5.077, -2.992], [1.692, 6.769, -1.795], [-1.692, 3.384, -1.795], [-1.692, 6.769, -1.795], [-5.077, 3.384, -1.795], [1.692, 3.384, -1.795], [-3.384, 6.769, -0.598], [-6.769, 3.384, -0.598], [0.0, 3.384, -0.598], [0.0, 6.769, -0.598], [-3.384, 3.384, -0.598], [-3.384, 8.461, 0.598], [0.0, 1.692, 0.598], [0.0, 5.077, 0.598], [-3.384, 1.692, 0.598], [-3.384, 5.077, 0.598], [-1.692, 5.077, 1.795], [-1.692, 8.461, 1.795], [-5.077, 5.077, 1.795], [1.692, 5.077, 1.795], [-1.692, 1.692, 1.795], [-1.692, 6.769, 2.992], [-5.077, 3.384, 2.992], [-5.077, 6.769, 2.992], [1.692, 6.769, 2.992], [-1.692, 3.384, 2.992], [0.002, 3.384, 4.187], [0.002, 6.766, 4.186], [-3.384, 3.381, 4.186], [-3.382, 6.767, 4.185], [-3.385, 10.155, 4.188], [-0.0, 5.073, 5.382], [-3.379, 1.687, 5.382], [-3.388, 5.073, 5.378], [-3.38, 8.458, 5.38], [0.003, 1.694, 5.387], [-1.686, 1.695, 6.582], [1.697, 5.07, 6.572], [-1.684, 8.456, 6.574], [-1.7, 5.074, 6.569], [-5.072, 5.072, 6.584], [1.709, 6.76, 7.76], [-1.702, 3.395, 7.784], [-1.701, 6.76, 7.76], [1.682, 3.381, 7.78], [-5.061, 3.374, 7.781], [0.007, 6.753, 8.918], [-0.02, 3.387, 8.984], [-3.393, 6.772, 8.972], [-3.377, 3.388, 9.016], [-3.359, 10.141, 8.969], [0.021, 5.098, 10.15], [-3.412, 5.103, 10.195], [-0.012, 1.674, 10.132], [-0.002, 8.412, 10.123], [-3.393, 8.459, 10.179], [-5.139, 5.451, 11.817], [-1.657, 8.119, 11.828], [-1.67, 5.44, 11.826], [1.692, 5.075, 11.871], [-1.71, 1.189, 11.758], [-3.418, 6.78, 13.345], [0.57, 3.544, 13.96], [-1.579, 3.291, 12.972], [-5.269, 3.354, 13.21], [0.056, 6.839, 13.597], [-0.39, 1.102, 14.13], [-1.636, 5.167, 14.742], [-2.776, 2.401, 14.852], [-4.356, 4.819, 14.865], [2.166, 5.48, 14.607], [-1.961, 8.24, 14.941], [0.468, 4.832, 16.517], [1.206, 2.351, 16.991], [-2.941, 6.345, 16.826], [-1.971, 3.808, 17.018], [-1.142, 1.249, 16.742], [3.112, 5.541, 17.016], [-4.57, 3.134, 16.971], [-0.318, 7.312, 16.868], [-0.322, 3.052, 19.061], [0.498, 0.507, 19.042], [-3.693, 4.741, 19.007], [-2.822, 2.174, 18.986], [1.344, 6.403, 18.896], [2.204, 3.884, 18.978], [-1.992, 8.092, 18.988], [-1.15, 5.572, 18.903], [-1.171, 1.388, 21.09], [3.13, 5.538, 21.051], [-4.521, 3.04, 21.088], [-0.37, 7.268, 21.013], [0.479, 4.739, 21.029], [1.373, 2.188, 21.086], [-2.837, 6.375, 21.065], [-2.008, 3.917, 21.16]]}}], "notes_on_the_results": {"notes": ["in cell 2 the two interfaces together are rich in the semiconductor's anions, as the search could choose among a face's endings and add atoms; a real contact with fewer to draw on could have another barrier", "in all of its cells the two crystals have mixed, so the interface isn't abrupt: the barrier there is that of the mixed layer found, and not of the contact's own crystal and face, and the interface energy includes the heat of that reaction, as far as this thin cell and short search let it go", "the search could add or remove atoms at the chemical potentials given, as if from a reservoir, and the interface energy includes what that gained; had the two crystals been their only source, with pure elements left over, the same cells would give −0.39 J/m², or less if those elements reacted in turn"]}, "run_times": ["structure search with the learned potential PET-MAD, 3 runs (146 to 173 atoms): 720 to 1,003 s each on 16 vCPUs (AMD EPYC).", "r²SCAN relaxation in our DFT code, 2 runs (146 to 173 atoms): 221 to 294 s each on 16 vCPUs (AMD EPYC).", "r²SCAN single point in our DFT code (173 atoms): 1,389 s on 16 vCPUs (AMD EPYC).", "r²SCAN single point in our DFT code (146 atoms): 363 s on 16 vCPUs (Intel Xeon)."]}